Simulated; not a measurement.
{"formula": "BaCa3Zn", "space_group": "P2_1/m", "property": "orbital make-up of the electronic states", "method": {"name": "r²SCAN, with Löwdin's projections of the states", "program": "our DFT code", "known_error": "In our tests on 61 crystals, our DFT code and VASP agreed within 0.05 eV on a centre and 1 point on a share nine times in ten, but another choice of orbitals often changes a share by 10 to 60% of itself, and typically moves a centre by 0.1 eV, or by 0.3 for an early metal's d and 0.7 for a metal's p."}, "notes": ["Our DFT code projects the states on free atoms' orbitals, made orthogonal by Löwdin's method, and our own script averages over energy, so counts and shares are approximate.", "A shell's centre is the mean energy of the middle 80% of its filled states, over all its element's atoms, and its marks are the means around their 10% and 90% points. Its count includes its share of the bonds, so a formally empty shell has one too.", "In our tests against measurement (in arXiv:1505.05245 and arXiv:2007.11150), r²SCAN put the d states of Zn and Cd 1.6 to 3.2 eV too high.", "Energies are from the Fermi level, and states are counted down to −17 eV. A shell may have gaps between its marks, so its centre is a mean and needn't be a level. Weight in a distant band can pull a mark far out, and the centre too.", "Densities of states are of both spins, and are converged to about 5%, except beside narrow peaks and in dips. Those at the Fermi level are averaged over about 0.1 eV, so beside a steep edge they take in its tail.", "The rest of the states lies in shells that aren't named, such as most elements' outer s, or in no orbital, as between the atoms. Most metals' empty p shells aren't projected on, so their neighbours' counts and shares take in part of that weight.", "The empty d shells of Ba and Ca are projected on for the shares, and not for the counts.", "The d shells of Ba and Ca are wide enough to take in part of the neighbours' states, so their weight at the Fermi level can be too high.", "These states are calculated without spin–orbit coupling, which would split Ba 5p."], "caution": "The crystal's structure or ground state is in some doubt; see the notes after the results.", "structure": {"cell": {"a": 9.857, "b": 4.223, "c": 10.901, "beta": 110.86}, "sites": [["Ba", "2e", 0.1675, 0.25, 0.4357], ["Ca", "2e", 0.219, 0.25, 0.8356], ["Ca", "2e", 0.5001, 0.25, 0.2534], ["Ca", "2e", 0.8386, 0.25, 0.8941], ["Zn", "2e", 0.562, 0.25, 0.9788]], "relaxed_in": "r²SCAN", "starting_structure": "a calculated one from the Alexandria database"}, "values": {"filled_shells": {"Ba 5p": {"electrons_per_atom": 6.0, "centre_eV": -14.63, "lower_mark_eV": -14.8, "upper_mark_eV": -14.5}, "Zn 3d": {"electrons_per_atom": 10.0, "centre_eV": -7.36, "lower_mark_eV": -7.7, "upper_mark_eV": -7.1}}, "states_at_the_fermi_level_per_eV_per_atom": 0.92, "mean_states_per_eV_per_atom_in_ranges_from_the_fermi_level": {"−1.5 to 0 eV": 0.74, "−0.3 to 0 eV": 0.95, "0 to 0.3 eV": 0.88, "0 to 1.5 eV": 1.26}, "shares_at_the_fermi_level_percent": {"Ca 3d": 42, "Ba 5d": 26, "the rest": 32}, "states_at_the_fermi_level_per_eV_per_atom_of_its_element": {"Ba 5d": 1.18, "Ca 3d": 0.64, "Zn 3d": 0.006}}, "ground_state": {"method": "r²SCAN", "program": "our DFT code", "energy_above_hull_meV_per_atom": 43, "magnetic_order": "antiferromagnetic"}, "notes_on_the_results": {"notes": ["Within 1.5 eV of the Fermi level the density of states, per eV and atom and averaged over about 0.1 eV, is highest (1.56) at +1.25 eV. Within 1.5 eV of the Fermi level it is lowest (0.50) at −1.25 eV.", "The remaining notes are on the crystal's structure and ground state.", "Only some starts reach its moments, and DFT often gives such a metal moments that the real one lacks, so this one's may not be real."]}, "run_times": {"this_property": ["Our DFT code, r²SCAN single point with density of states, 2 runs (20 atoms, 108 k-points, 448-point k-mesh for the density of states, spin-polarised): 19 to 37 min each on 16 vCPUs.", "Our DFT code, r²SCAN single point with density of states (20 atoms, 195 k-points, 448-point k-mesh for the density of states, spin-polarised): 6.2 min on 32 vCPUs (AMD EPYC).", "Our DFT code, r²SCAN single point with density of states, with its SCF unconverged (20 atoms, 195 k-points, 448-point k-mesh for the density of states, spin-polarised): 5.7 min on 16 vCPUs (AMD EPYC).", "Together these used 20 vCPU-hours.", "Of these, the runs added for the analysis of the shells (methods run: r²SCAN) used 9.8 vCPU-hours.", "Of these, the runs added for the analysis of the Fermi level (methods run: r²SCAN) used 9.8 vCPU-hours.", "A calculation may also rest on runs that weren't added for it."]}}